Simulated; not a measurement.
{"material": "rutile TiO₂ with 2 Al for Ti and 1 O vacancy in 8 formula units, in the lowest arrangement found, as a (110) film at −1% biaxial strain", "wanted": "its permittivity, soft modes and gap, as a capacitor's dielectric", "series": ["rutile TiO₂ with n times 2 Al for Ti and 1 O vacancy, in the lowest arrangement found, as a (110) film at −1% biaxial strain: the share changes", "rutile TiO₂ with 2 Al for Ti and 1 O vacancy in 8 formula units, in the lowest arrangement found, as a (110) film under biaxial strain: the strain changes", "rutile TiO₂ with 2 Al for Ti and 1 O vacancy in 8 formula units, in the lowest arrangement found, as a (hkl) film at −1% biaxial strain: the film's plane changes"], "method": "Plane-wave PAW DFT in VASP 6.6.1 (a patched build, r10), at 0 K and without spin, in a neutral periodic cell, Ti₆Al₂O₁₅. It has a cutoff of 600 eV, mostly the GW potentials, a correction for Pulay stress, and 16 k-points, moved a quarter of a step off Γ. The learned potential PET-MAD relaxed all 16 distinct arrangements of the added and missing atoms, and the film keeps the stress-free cell's. It then searched for distortions from 33 shaken starts, and PBEsol relaxed its lowest 2 minima and went on from the lowest. The arrangements had two searches, of which the second and longer favoured symmetric ones, and replaced the first only if PBEsol put it 3 meV per formula unit lower. As the cell repeats, its added Al atoms form endless sheets of sites under 4.7 Å apart. Each functional relaxed the atoms and the lattice itself, and went on downhill wherever a vibration at Γ was unstable, alone or with a strain, whose stiffness was taken from the learned potential. So only distortions with this cell's period were tried. The film is a bulk cell with no surfaces, which can stretch and shear out of its plane. Its strain is counted from the stress-free cell's lattice in the same functional, with the shear that its dopants' order gives it, and is positive in tension. Force constants are by central differences: along all 66 directions in PBEsol, and along the soft and polar ones (9 in r²SCAN+rVV10 and 9 in the LDA) in the others, with PBEsol's between the rest. Optical permittivities and Born charges are by perturbation theory, which VASP doesn't have for meta-GGAs. So each permittivity that is labelled r²SCAN+rVV10 has that functional's structure and forces, but PBEsol's optical part and Born charges on that structure. For fields of 1 MV/cm, the atoms are relaxed at fixed strain under the field's forces on their zero-field Born charges, with the symmetry that the field leaves. Gaps are on a finer mesh through Γ. A hybrid's is for the r²SCAN+rVV10 structure, as PBEsol's gap there plus the hybrid's change from it on a coarse mesh. The dielectric-dependent hybrid is PBE0 with its share of exact exchange set to 1 over PBEsol's mean optical permittivity there.", "definitions": "Permittivities are relative and at fixed strain, for one domain with classical ions at 0 K, and have no part from moving walls, hopping defects or carriers. a, b and c are the conventional axes of the ideal rutile structure, as this cell deforms them. Where it shears them, values along a, b and c are along the three perpendicular directions that lie nearest to them. A mean is a third of the trace. A numerical range is for every force constant being 0.1 eV/Å² stiffer or softer, and a permittivity is given as over a value where a direction that carries a dipole is too flat to resolve. The permittivity between two fields is the change in electric displacement over the change in field, each applied to the relaxed cell. An axis's soft mode is the lowest transverse vibration that gives at least a tenth of the ions' permittivity along it, or else the one that gives most. Where several give about a tenth, a slight change in the forces can change which that is. Even with no strain, a film's plane can split equal vibrations, and so their share. A negative frequency is an imaginary one. A polar distortion is one that allows a polarisation which the ions on their ideal sites wouldn't, and may be only a dopant's off-centring. Shifts are from the nearest ideal sites, less the anions' mean shift. Their polarisation has no part from the electrons, and includes that of the atoms that move around a dopant or vacancy, which isn't ferroelectricity. Space groups hold within 0.012 Å, and coordinations are Hoppe's effective ones. A cell's framework is the bonds of the cations on Ti's sites, up to 1.3 times each one's mean length. The cell counts as its phase while it keeps most of the ideal framework's bonds, gains few others, and keeps roughly its shape, so it may be tilted, distorted, or rebuilt around a dopant.", "known_errors": ["Against measurements, where the first method is judged by marks that were set beforehand. In these checks alone, a cell with any polar distortion counts as having a 1/ε of 0, since none of the measured crystals is ferroelectric.", "1/ε of rutile, anatase, SnO₂ and GeO₂ at room temperature, in r²SCAN+rVV10, PBEsol and the LDA: 7 values are off by a mean 27%, 31% and 21%, or with signs −23%, −31% and −19% (mark 20%). That misses.", "1/ε of rutile, titanates and BaZrO₃ under 50 K, in r²SCAN+rVV10, PBEsol and the LDA: 6 values are off by a mean 32%, 49% and 31%, or with signs −27%, −49% and −2.7% (mark 20%). That misses.", "1/ε between undoped oxides or their axes, in r²SCAN+rVV10, PBEsol and the LDA: 20 changes are off by 23%, 24% and 26% of their mean size (mark 50%); the sign is right in 20, 20 and 20 of 20 (mark 80%). That passes. Scored again afterwards, with each polar cell's own permittivity: 20 changes are off by 24%, 26% and 26% of their mean size; the sign is right in 20, 19 and 20 of 20.", "1/ε with doping or alloying, in rutile, perovskites and MgO, where Al in rutile has only a sign, in r²SCAN+rVV10, PBEsol and the LDA: 7 changes are off by 132%, 122% and 136% of their mean size (mark 50%); the sign is right in 8, 5 and 7 of 10 (mark 80%). That misses. Scored again afterwards, with each polar cell's own permittivity: 7 changes are off by 62%, 72% and 63% of their mean size; the sign is right in 8, 6 and 7 of 10.", "Anatase's soft mode under strain, with no measurement on strained rutile, in r²SCAN+rVV10, PBEsol and the LDA: 3 changes are off by 113%, 121% and 62% of their mean size (mark 50%); the sign is right in 3, 3 and 3 of 3 (mark 100%). That misses.", "SrTiO₃'s permittivity between ±1 MV/cm at room temperature, from a fit that is probably extrapolated, and which of two directions in rutile a field lowers more, in r²SCAN+rVV10, PBEsol and the LDA: 1 value is off by 39%, 54% and 17%, or with signs 39%, 54% and 17% (mark 30%); the sign is right in 1, 1 and 1 of 1 (mark 100%). That misses.", "Undoped oxides' soft modes at room temperature, in r²SCAN+rVV10, PBEsol and the LDA: 11 values are off by a mean 17%, 27% and 15%, or with signs −14%, −27% and −9% (mark 15%). That misses.", "Lattice constants from rutile to RuO₂, IrO₂ and SnO₂, in r²SCAN+rVV10, PBEsol and the LDA: 6 changes are off by 10%, 17% and 16% of their mean size (mark 20%); the sign is right in 6, 6 and 6 of 6 (mark 100%). That passes.", "Undoped oxides' lattice constants at room temperature, in r²SCAN+rVV10, PBEsol and the LDA: 12 values are off by a mean 0.2%, 0.3% and 1.2%, or with signs −0.2%, −0.3% and −1.2% (mark 0.5%). That passes.", "Undoped oxides' optical permittivity, which for the first method is PBEsol's on its structure, in r²SCAN+rVV10, PBEsol and the LDA: 7 values are off by a mean 15%, 16% and 15%, or with signs 15%, 16% and 15% (mark 10%). That misses.", "Undoped oxides' gaps, mostly optical ones, in HSE06, the dielectric-dependent hybrid, r²SCAN+rVV10, PBEsol and the LDA: 18 values are off by a mean 8%, 6%, 29%, 42% and 40%, or with signs −2.6%, 3.0%, −29%, −42% and −40% (mark 10%); 11 changes are off by 38%, 20%, 38%, 48% and 43% of their mean size (mark 50%); the sign is right in 10, 11, 10, 9 and 10 of 11 (mark 80%). That passes.", "Undoped rutile TiO₂ is much too soft here. Its permittivity in r²SCAN+rVV10 is about 270 along a and 440 along c, against a measured 90 and 167 at room temperature, and 115 and 251 at 4 K (Samara and Peercy). So it probably turns polar too readily with strain or dopants. In PBEsol even the stress-free crystal distorts, by its vibration at (½, ½, ¼), which the real one doesn't.", "A ferroelectric cell's permittivity is that of one frozen domain. So a dopant or strain that makes it more polar can lower it here, and yet raise it at room temperature, by bringing the Curie point nearer. No such permittivity has a check against measurements.", "A finer k-mesh moved a soft mode's force constant by up to 0.1 eV/Å² in rutile, anatase and SrTiO₃, which is about 3% of a permittivity of 100, and 30% of one of 1,000. Equivalent axes can differ by as much. Four cases were repeated whole on finer meshes, which moved their gaps by under 1%.", "In the first 63 repeats in Quantum ESPRESSO, with other potentials, PBEsol's 1/ε differed by a median 3%. Soft crystals differed more: KTaO₃'s permittivity was about 330 here and 2,500 there, and BaO's 109 and 75.", "A doped cell is one arrangement, and not an average over them. So the arrangement, and the cell's shape, can decide the sign of a change, and of a trend with the share.", "The learned potential slightly favours polar forms. Of the first 135 cells that were searched again from another seed, two ended lower, by 1 and 4 meV per formula unit. "], "doubts": ["Some of these results are doubtful; see the notes after them."], "static_permittivity_normal_to_the_film": {"r²SCAN+rVV10": 27.1, "PBEsol": 25.7, "LDA": 29.5}, "static_permittivity_along_a_b_c": {"r²SCAN+rVV10": [25.2, 25.2, 46.6], "PBEsol": [24.9, 24.9, 51.0], "LDA": [26.4, 26.4, 46.4]}, "mean_static_permittivity": {"r²SCAN+rVV10": 32.4, "PBEsol": 33.6, "LDA": 33.1}, "principal_static_permittivities": {"r²SCAN+rVV10": [23.3, 26.7, 47.1], "PBEsol": [24.2, 25.2, 51.5], "LDA": [23.3, 29.2, 46.8]}, "optical_permittivity_along_a_b_c": {"PBEsol on the r²SCAN+rVV10 structure": [5.5, 5.5, 6.42], "PBEsol": [5.43, 5.43, 6.37], "LDA": [5.56, 5.56, 6.46]}, "normal to the film": {"static_permittivity's_numerical_range": {"r²SCAN+rVV10": [26.8, 27.4], "PBEsol": [25.4, 25.9], "LDA": [29.2, 29.9]}, "permittivity_between_fields_of_±1_MV_per_cm": {"r²SCAN+rVV10": 27.4, "PBEsol": 25.6, "LDA": 29.7}, "polarisation_gained_in_each_field_uC_per_cm2": {"r²SCAN+rVV10": [2.44, 2.23], "PBEsol": [2.26, 2.11], "LDA": [2.69, 2.39]}, "energy_stored_in_each_field_J_per_cm3": {"r²SCAN+rVV10": [1.24, 1.1], "PBEsol": [1.13, 1.04], "LDA": [1.39, 1.17]}}, "soft_mode_along_a_b_c_per_cm": {"r²SCAN+rVV10": [278, 278, 181], "PBEsol": [265, 265, 135], "LDA": [272, 272, 178]}, "its_share_of_the_ions'_permittivity": {"r²SCAN+rVV10": [0.14, 0.14, 0.35], "PBEsol": [0.16, 0.16, 0.11], "LDA": [0.15, 0.15, 0.26]}, "the_cell's_lowest_and_highest_optical_vibration_per_cm": {"PBEsol": [108, 862]}, "gap_eV": {"r²SCAN+rVV10": 2.57, "PBEsol": 2.17, "LDA": 2.14, "HSE06": 3.81, "dielectric-dependent hybrid": 3.81}, "dielectric-dependent_hybrid's_share_of_exact_exchange": 0.172, "space_group": {"r²SCAN+rVV10": "Cm, whose arrangement is itself polar", "PBEsol": "Cm, whose arrangement is itself polar", "LDA": "Cm, whose arrangement is itself polar"}, "a_b_c_A": {"r²SCAN+rVV10": [4.528, 4.528, 2.924], "PBEsol": [4.544, 4.544, 2.919], "LDA": [4.498, 4.498, 2.898]}, "angles_deg": {"r²SCAN+rVV10": [89.6, 89.6, 87.3], "PBEsol": [89.6, 89.6, 87.1], "LDA": [89.6, 89.6, 87.3]}, "volume_per_formula_unit_A3": {"r²SCAN+rVV10": 29.95, "PBEsol": 30.09, "LDA": 29.29}, "mean_polar_shift_of_Ti_along_a_b_c_A": {"r²SCAN+rVV10": [-0.046, -0.046, 0.037], "PBEsol": [-0.052, -0.052, 0.039], "LDA": [-0.041, -0.041, 0.037]}, "polarisation_of_the_ions'_shifts_by_formal_charges_uC_per_cm2": {"r²SCAN+rVV10": 14.3, "PBEsol": 15.6, "LDA": 13.4}, "as_a_film": {"normal_along_a_b_c": [0.71, 0.71, -0.01], "mean_stress_in_the_plane_GPa": {"r²SCAN+rVV10": -5.5, "PBEsol": -5.1, "LDA": -5.5}, "energy_over_the_stress-free_cell_meV_per_formula_unit": {"r²SCAN+rVV10": 10.1, "PBEsol": 9.6, "LDA": 9.9}}, "what_explains_them_in_r²SCAN+rVV10": {"by_element": {"Al": {"mean_bond_A": 1.864, "shortest_bond_A": 1.778, "coordination": 5.5, "largest_shift_A": 0.28, "mean_PBEsol_born_charge_along_a_b_c_e": [3.43, 3.43, 3.49]}, "Ti": {"mean_bond_A": 1.916, "shortest_bond_A": 1.743, "coordination": 5.4, "largest_shift_A": 0.45, "mean_PBEsol_born_charge_along_a_b_c_e": [5.13, 5.13, 6.33]}, "O": {"largest_shift_A": 0.28, "mean_PBEsol_born_charge_along_a_b_c_e": [-2.51, -2.51, -3.0]}}, "framework's_bonds": {"ideal": 45, "lost": 0, "new": 0}, "cations_on_the_sites_beside_each_anion_vacancy": ["Al Ti Ti"], "valence_edge": {"over_the_mean_potential_at_the_oxygen_cores_eV": 122.71, "elements'_shares": {"O": 0.98}}, "conduction_edge": {"over_the_mean_potential_at_the_oxygen_cores_eV": 125.28, "elements'_shares": {"Ti": 0.89, "O": 0.09}}}, "changes": {"from": "rutile TiO₂ with 2 Al for Ti and 1 O vacancy in 8 formula units, in the lowest arrangement found, as a (110) film at 0% biaxial strain", "1000 over the static permittivity normal to the film": {"r²SCAN+rVV10": 4.3, "PBEsol": 4.3, "LDA": 5.2, "methods_agree_on_the_sign": "yes"}, "1000 over the mean static permittivity": {"r²SCAN+rVV10": 7.1, "PBEsol": 7.7, "LDA": 7.1, "methods_agree_on_the_sign": "yes"}, "the permittivity between fields of ±1 MV/cm normal to the film": {"r²SCAN+rVV10": -3.8, "PBEsol": -3.3, "LDA": -6.1, "methods_agree_on_the_sign": "yes"}, "the gap, in eV": {"r²SCAN+rVV10": 0.0, "PBEsol": 0.0, "LDA": 0.0, "HSE06": 0.01, "dielectric-dependent hybrid": 0.03, "methods_agree_on_the_sign": "too close to tell"}}, "r²SCAN+rVV10_structure": {"cell_A": [[4.633, 4.633, 0.034], [4.421, -4.421, 0.0], [-4.549, -0.127, -5.866]], "fractional_positions": {"Al": "0.3690 0.8674 0.7348; 0.8752 0.3951 0.7903", "Ti": "0.1020 0.6313 0.2625; 0.3256 0.2534 0.5068; 0.5833 0.1016 0.2031; 0.9808 0.9982 0.9964; 0.7360 0.7525 0.5049; 0.4673 0.4958 0.9916", "O": "0.3694 0.1722 0.7387; 0.3694 0.5665 0.7387; 0.0561 0.7530 0.5060; 0.4510 0.7523 0.5045; 0.1342 0.3212 0.2607; 0.1342 0.9395 0.2607; 0.1911 0.4987 0.9973; 0.8823 0.0824 0.7550; 0.8823 0.6726 0.7550; 0.6051 0.2552 0.5104; 0.6302 0.4254 0.2525; 0.2933 0.9899 0.9799; 0.6862 0.9934 0.9868; 0.6302 0.8271 0.2525; 0.8008 0.5054 0.0108"}}, "notes_on_the_results": {"doubts": ["In PBEsol the cell is polar, so its permittivity may be a frozen ferroelectric's, and far from that at room temperature."]}, "run_times": ["a search with the learned potential PET-MAD, 2 runs (23 atoms): 64 to 105 s each on 16 vCPUs (AMD EPYC, Intel Xeon).", "a search with the learned potential PET-MAD (23 atoms): 110 s on 32 vCPUs (Intel Xeon).", "PBEsol relaxation in VASP, 10 runs (23 atoms): 138 to 295 s each on 16 vCPUs (AMD EPYC, Intel Xeon).", "PBEsol forces on displaced atoms in VASP, 12 runs (23 atoms): 676 to 1,400 s each on 16 vCPUs (AMD EPYC, Intel Xeon).", "r²SCAN+rVV10 relaxation in VASP, 2 runs (23 atoms): 821 to 969 s each on 16 vCPUs (AMD EPYC, Intel Xeon).", "PBEsol permittivity and Born charges by perturbation theory in VASP, 3 runs (23 atoms): 765 to 1,410 s each on 16 vCPUs (AMD EPYC).", "r²SCAN+rVV10 forces on displaced atoms in VASP, 10 runs (23 atoms): 610 to 919 s each on 16 vCPUs (AMD EPYC, Intel Xeon).", "r²SCAN+rVV10 relaxation under constant forces in VASP, 2 runs (23 atoms): 1,175 to 1,368 s each on 16 vCPUs (AMD EPYC).", "r²SCAN+rVV10 levels on a fine mesh in VASP (23 atoms): 440 s on 16 vCPUs (AMD EPYC).", "PBEsol relaxation under constant forces in VASP, 2 runs (23 atoms): 147 to 217 s each on 16 vCPUs (AMD EPYC).", "PBEsol levels on a fine mesh in VASP, 3 runs (23 atoms): 156 to 267 s each on 16 vCPUs (AMD EPYC).", "LDA relaxation in VASP, 2 runs (23 atoms): 231 to 301 s each on 16 vCPUs (AMD EPYC, Intel Xeon).", "LDA forces on displaced atoms in VASP, 5 runs (23 atoms): 142 to 824 s each on 16 vCPUs (AMD EPYC).", "LDA permittivity and Born charges by perturbation theory in VASP (23 atoms): 1,229 s on 16 vCPUs (AMD EPYC).", "LDA relaxation under constant forces in VASP, 2 runs (23 atoms): 196 to 373 s each on 16 vCPUs (AMD EPYC).", "LDA levels on a fine mesh in VASP (23 atoms): 232 s on 16 vCPUs (AMD EPYC).", "HSE06 single point in VASP, 2 runs (23 atoms): 455 to 638 s each on 32 vCPUs (AMD EPYC, Intel Xeon).", "dielectric-dependent hybrid single point in VASP (23 atoms): 433 s on 32 vCPUs (AMD EPYC)."]}